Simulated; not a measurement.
{"formula": "Sr3Mg2Cu2As4", "space_group": "P-3m1", "property": "point defect", "of": {"defect": "Mg on Cu's site"}, "method": {"name": "HSE06 supercell at one k-point, with the atoms held where r²SCAN left them after a search in PBEsol, and corrected for its size", "program": "VASP 6.6.1, with our DFT code for the band gap and the permittivities, our DFT code for the step to the valence-band top, and pydefect 0.10.1 for the correction", "known_error": "This sort of defect wasn't checked systematically, but donors' levels deeper than 0.1 eV were 0.3 eV from measured ones on average, and anion vacancies' 0.5 eV. Any check of this hybrid's levels against measurement, here or in the notes, used r²SCAN's step from the supercell's highest filled level to the valence-band top. None was repeated with the hybrid's own step, which is used here. That step is calculated in our DFT code, and is taken to be the same in VASP."}, "notes": ["Charges from +1 to −1 were calculated, in a supercell of 77 atoms whose images lie 11.4 Å apart. There, at one mean-value k-point, away from Γ, VASP relaxed ten defect structures with PBEsol, and then, with r²SCAN, the best at each charge that the defect held. A relaxation stops, often at its first step in the second functional, once it is predicted to gain under 4 meV more in the first or 8 meV in the second, and that gain is counted. One that runs out of steps may have up to 50 meV left. The size correction (after Kumagai and Oba) uses a static permittivity of 15.8 to 16.1 by axis.", "Only the nearest neighbours are listed, so longer bonds may be left out."], "caution": "Some of these results are doubtful; see the notes after them.", "values": {"host_band_gap_eV": 1.0, "stable_charges": [1, 0], "further_charges_may_be_stable": true, "transition_levels": [{"charges": "+1/0", "above_valence_band_eV": null, "below_conduction_band_eV": null}]}, "structure": {"cell": {"a": 4.317, "c": 15.979}, "sites": [["Sr", "1a", 0, 0, 0], ["Sr", "2c", 0, 0, 0.265], ["Mg", "2d", "1/3", "2/3", 0.4405], ["Cu", "2d", "1/3", "2/3", 0.867], ["As", "2d", "1/3", "2/3", 0.1325], ["As", "2d", "1/3", "2/3", 0.6113]], "relaxed_in": "r²SCAN", "starting_structure": "a calculated one from the Alexandria database"}, "ground_state": {"method": "r²SCAN", "program": "our DFT code", "energy_above_hull_meV_per_atom": 7, "magnetic_order": "none"}, "notes_on_the_results": {"notes": ["VASP then ran HSE06 on two of the defect's structures and on the perfect cell, with the atoms held. Those are the states that were stable in r²SCAN or might become so, and the hybrid hasn't tested any other charge. The valence-band top is the perfect cell's highest level, moved by HSE06's own step from its k-point to the true top, and the gap of 1.0 eV is HSE06's by our DFT code. The step from the perfect cell's highest filled level to the valence-band top is 0.43 eV, by two HSE06 runs in our DFT code on r²SCAN's structures: the perfect supercell at its one k-point, and the crystal's own cell on a k-mesh. Having only one k-point shifts that level, usually downwards through the exact exchange, and counting the step from it cancels that error.", "A carrier is widely spread in the hybrid. In so small a cell its exchange with itself and the size correction then make its level too deep, so that isn't settled.", "As the Fermi level rises through the gap, the defect's charge goes from +1 to 0. (+1/0) isn't settled, and came out 0.89 eV above the valence-band top and 0.11 eV below the conduction-band bottom. No negative state was found to be stable in the gap.", "Counting from the valence-band top, the study from r²SCAN's energies, in the same gap, has (+1/0) shallow, about 0.035 eV from the conduction-band bottom by a hydrogen-like model.", "At a charge of +1, it has 3 As at 2.56 Å, where Cu had 3 As at 2.49 Å. At a charge of 0, with one unpaired electron and 37% of the atoms' spin on one Mg and four Sr, it has 3 As at 2.59 Å, where Cu had 3 As at 2.49 Å.", "At a charge of 0 a carrier has a wide orbital, which in so small a cell gains up to 0.07 eV too much by exchange with itself, so it may be bound that much less.", "At a charge of −1 the extra electrons spread widely from each of the search's usual starting structures that settled in PBEsol, whose conduction band lies too low. So four distorted starting structures were relaxed again at a k-point where that band lies 0.23 eV higher. None gave a settled structure with those electrons localised in the gap. A DX centre isn't ruled out.", "The remaining notes are on the crystal's structure and ground state.", "At its size, the gap in r²SCAN is typically 20 to 40% too narrow, by our tests, and can be under half the real one."]}, "run_times": {"this_property": ["Our DFT code, r²SCAN single point (11 atoms, 54 k-points): 9 s on 4 vCPUs (AMD EPYC).", "Our DFT code, HSE06 single point with band energies, 2 runs (11 atoms, 98 k-points, bands at 1 k-point): 71 to 73 s each on 16 vCPUs (AMD EPYC).", "Our DFT code, r²SCAN single point with band energies (11 atoms, 98 k-points, bands at 4 k-points): 9 s on 4 vCPUs (AMD EPYC).", "Our DFT code, r²SCAN DFPT Γ-point phonons, permittivity and Born charges with their ground state (11 atoms, 98 k-points, 242-point k-mesh for the density and further k-points of its own for the field's response): 2.4 min on 16 vCPUs (AMD EPYC).", "pydefect, finite-size charge corrections, 10 runs: 2 to 3 s each on 4 vCPUs, summing to 27 s.", "Our DFT code, HSE06 single point of the perfect supercell for the step to the valence-band top (77 atoms, 1 k-point): 96 s on 16 vCPUs (Intel Xeon).", "Our DFT code, HSE06 single point with band edges for the step to the valence-band top (11 atoms, 98 k-points): 85 s on 16 vCPUs (Intel Xeon).", "Its runs, timed or not, include those on the perfect crystal, and the semilocal search for the defect's structures."]}}